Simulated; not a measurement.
{"formula": "CsSnBr3", "space_group": "Pm-3m", "property": "band gap under pressure", "method": {"name": "r²SCAN+rVV10, from cells of slightly less and more volume with the shape and atoms relaxed, at 0 K", "program": "dft", "known_error": "In our tests of r²SCAN on nine mostly stiff crystals without moments, the gap's dE/d ln V was on average 1.0 eV from the measured one and its dE/dP 7 meV per GPa, though a soft crystal's error per GPa can be many times that."}, "notes": ["The remaining notes are on the crystal's structure and ground state.", "A real form can lie above another if it is made at high pressure or temperature. DFT can also misrank two forms, as r²SCAN puts rutile above anatase, and hcp Co above bcc.", "The ground state's two gaps alone don't show whether spin–orbit coupling has inverted the bands.", "With spin–orbit coupling a gap in r²SCAN+rVV10 is usually too narrow, unless the bands are inverted, so it needn't be nearer the real one than the gap without."], "caution": "Some of these results are doubtful; see the notes after them.", "values": {"gap_slope_with_pressure_meV_per_GPa": -252, "gap_slope_with_log_volume_eV": 6.0, "least_direct_gap_slope_with_log_volume_eV": 6.0, "hydrostatic_bulk_modulus_GPa": 23.8}, "structure": {"cell": {"a": 5.773}, "sites": [["Cs", "1a", 0, 0, 0], ["Sn", "1b", 0.5, 0.5, 0.5], ["Br", "3c", 0, 0.5, 0.5]], "relaxed_in": "r²SCAN+rVV10", "starting_structure": "a calculated one from the Materials Project"}, "ground_state": {"method": "r²SCAN+rVV10", "program": "dft", "energy_above_hull_meV_per_atom": 6, "band_gap_eV": 0.45, "band_gap_with_spin_orbit_eV": 0.09, "magnetic_order": "none"}, "notes_on_the_results": {"notes": ["With 2% less and more volume (steps of 0.02 in ln V), and the shape and atoms relaxed, the pressure changes by +0.50 and −0.45 GPa, which is a bulk modulus of 23.8 GPa.", "The r²SCAN+rVV10 gap changes by −122 meV when squeezed and by +118 meV when stretched, so dE/d ln V is 6.00 eV and dE/dP is −251.6 meV per GPa.", "The gap stays direct, so the least direct gap has nearly the same slope.", "Spin–orbit coupling more than halves the gap in r²SCAN+rVV10, so these values, which leave it out, may be far off.", "The remaining notes are on the crystal's structure and ground state.", "Another structure of this formula, one from the Materials Project in space group Pnma, lies 6 meV per atom below the crystal.", "In r²SCAN+rVV10, a gap as narrow as this crystal's is often half the real one, or less."]}, "run_times": {"this_property": ["r²SCAN+rVV10 relaxation in a fixed cell, 3 runs (5 atoms, 256 k-points, 1 step): 6 to 10 s each on 4 vCPUs (AMD EPYC), summing to 22 s.", "r²SCAN+rVV10 single point with band energies, 3 runs (5 atoms, bands at 26 k-points): from 8 s (128 k-points) to 9 s (108 k-points) on 4 vCPUs (AMD EPYC), summing to 26 s.", "Together these used 3.2 vCPU-minutes."]}}